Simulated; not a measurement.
{"fragment": "COOH", "formula": "CHO2", "covered_by": "CO*, 10 in the cell, or 9.0 a nm²", "face": "Mo(321)", "about": "Part of a network of reactions for the thermal atomic layer deposition of Mo on itself. The slab was cut from the crystal at rev-vdW-DF2's lattice (a = 3.149 Å), and is 8.2 Å thick, with its lowest 45% of atoms held. It has narrow (110) terraces, between close-packed steps. In rev-vdW-DF2's tests of this slab with Cl, CO and an adatom, a finer k-mesh than the energies' moved an energy of adsorption by up to 0.02 eV (0.9%), a wider cell (where the site was the same) by 0.010 eV (0.5%), and more held layers by 0.007 eV (0.4%), where the percentages are of those energies' mean size.", "method": "Plane-wave PAW DFT in our DFT code. rev-vdW-DF2 made the structures and vibrations, from starts that learned potentials proposed, and r²SCAN+rVV10, optB88-vdW and RPBE are single points on those structures. optB88-vdW is close kin to rev-vdW-DF2, so their agreement shows little. RPBE has no dispersion, so it binds large fragments too weakly, to the slab and to each other. A star marks what is adsorbed. Energies are electronic, with no zero-point energy unless they say so. PET-MAD ran with D3 dispersion. The slab is Mo66, with its lowest 30 atoms held, in a cell of 1.11 nm² by 25 Å, with a dipole correction. Its k-mesh is 2×2 shifted for structures and 3×3 for energies, which are extrapolated from a Gaussian smearing of 0.2 eV. Each energy had a search for lower electronic states. rev-vdW-DF2's also tested for a magnet, and the other methods have spin only where it found one. In a bond or a structure the slab's atoms are marked (s) and the layer's (l), and z is from the slab's highest atom under the layer alone. Atoms count as bonded within 1.22 times the sum of their covalent radii plus 0.1 Å, and hollows of different stacking aren't told apart. Wavenumbers are with the slab held still, so by the reduced mass the stretch of a bond to one of its atoms is too low, by up to about half where that atom is much the lighter. The layer is held still too, so the stretch of a heavy atom's bond to one of its light atoms can be several times too low. The layer's copies are spectators, and whatever the equation names is added to them. Every structure has that same count, which stay whole on the slab but are arranged anew, and its energy is taken against the layer alone, as its own search arranged it, which needn't be the lowest way. What is added can squeeze the spectators into the rest of a small cell, which can cost more than on a wide face at this coverage. Only a metal atom that is added, bare or in a complex, may bond to spectators, and not if one of its ligands is their like. Any other bond to one counts as another species, and so as another step. Whether such a layer would form, or last at a process's temperature, isn't tested here.", "the_layer_alone_in_rev-vdW-DF2": {"copies_by_their_bonds": {"C to 4 Mo; O to 1 Mo": 3, "C to 3 Mo; O to 2 Mo": 2, "C to 1 Mo": 2, "C to 2 Mo; O to 1 Mo": 1, "C to 3 Mo": 1, "C to 3 Mo; O to 1 Mo": 1}}, "known_errors": ["Against 9 binding energies of H, O and small molecules on Ru, Rh and Ir, derived from measurements, the mean absolute error was 0.33 eV (29% of the mean size) in rev-vdW-DF2, 0.49 (43%) in r²SCAN+rVV10, 0.33 (29%) in optB88-vdW and 0.29 (25%) in RPBE. In rev-vdW-DF2, all of them were too strong. RPBE's error is mostly that of NH₃ and two alkanes, which it binds too weakly or not at all. In rev-vdW-DF2, 7 differences between them of over 0.2 eV (0.61 on average) were 25% off, and 100% had the right sign. So rev-vdW-DF2 missed our pass mark (0.2 eV and 25%, with differences under 50% off and 85% right in sign). Trends between faces are barely tested. No measured case had a halogen, a precursor or a large ligand, or was on Mo or a compound.", "That check is of clean faces. Among spectators only two values were checked, water's binding among O on Ru and CO's barrier to burning among O on Rh (with 0.44 of a layer, against the measured 0.5), and the mean absolute error was 0.18 eV (20% of the mean size) in rev-vdW-DF2, 0.33 (37%) in r²SCAN+rVV10, 0.18 (21%) in optB88-vdW and 0.27 (30%) in RPBE. These are too few for a pass.", "A lower arrangement may exist. A fragment that is no step's reactant has seldom had such a start.", "Of 161 random states and tops on covered faces, a search twice as long from another seed found one lower by over 0.1 eV for 29 (18%), by 1.12 eV at most, and only a higher one for 25. It found one for 1 of the 2 that had none.", "In 14 random cases with no spin in the narrower cells, VASP's r²SCAN+rVV10 gave the saddles' heights over their two ends within 0.008 eV of this program's on average (1.0% of their mean size), and 0.04 eV at worst."], "search": "The learned potential PET-MAD relaxed 68 starts, and then 48 changes to the lowest. Some were set aside, as it bonded to a spectator (14 starts); it broke up (3 starts). Another learned potential relaxed the lowest again. DFT relaxed 5 of the proposed structures.", "reaction": "2 H2O(g) + CH4(g) → COOH* + 3.5 H2(g)", "its_energy_eV": {"covered": {"rev-vdW-DF2": 0.76, "r²SCAN+rVV10": 1.01, "optB88-vdW": 0.72, "RPBE": 2.1, "range": "1.38 eV, 120% of their mean size (0.29 eV without RPBE)", "signs": "agree"}, "clean": {"rev-vdW-DF2": 0.37, "r²SCAN+rVV10": 0.41, "optB88-vdW": 0.31, "RPBE": 1.22}}, "rise_from_the_clean_face_eV": {"rev-vdW-DF2": 0.38, "r²SCAN+rVV10": 0.6, "optB88-vdW": 0.41, "RPBE": 0.88, "range": "0.50 eV, 88% of their mean size (0.22 eV without RPBE)", "signs": "agree"}, "in_rev-vdW-DF2": {"bonded": "O to 2 Mo; C to 2 Mo", "bonded_on_the_clean_face": "O to 2 Mo; C to 2 Mo", "bonds_to_the_slab_Å": {"O1–Mo(s)": [2.16, 2.23], "C2–Mo(s)": [2.15, 2.61]}, "own_bonds_Å": {"O1–C2": 1.33, "C2–O3": 1.31, "O3–H4": 1.0}, "bader_charge_e": -0.58, "bader_charges_e": {"O1": -1.09, "C2": 0.98, "O3": -1.1, "H4": 0.63}, "work_function_eV": {"the_layer_alone": 5.98, "with_it": 6.04}, "wavenumbers_cm-1": "84 198 256 299 376 514 708 789 1080 1285 1373 3168", "to_the_nearest_spectators_Å": ["H4–O(l) 1.71", "O1–O(l) 2.87", "O1–O(l) 2.89"], "structure_Å": "O1 0.00 0.00 1.45; C2 -1.05 -0.76 1.14; O3 -1.72 -1.11 2.21; H4 -2.45 -1.74 1.96; Mo(s) -0.36 1.39 -0.17; Mo(s) 1.57 -0.46 -0.06; Mo(s) -1.32 -1.22 -0.95; O(l) -3.26 -2.90 0.99; O(l) 0.69 2.76 1.03; O(l) 2.70 0.95 1.03"}, "run_times": ["a search for a fragment's layers with the learned potential PET-MAD (110 atoms): 4,876 s on 16 vCPUs (AMD EPYC).", "anneals by molecular dynamics, and relaxations with a learned potential, and not DFT (86 atoms): 76 s on one shared H100.", "relaxations with a learned potential, and not DFT, 2 runs (86 to 90 atoms): 1 s each on one shared H100.", "rev-vdW-DF2 relaxation of a slab in our DFT code, 10 runs (86 to 90 atoms): 123 to 407 s each on 16 vCPUs (AMD EPYC, Intel Xeon).", "rev-vdW-DF2 single point on a slab in our DFT code, with a search for lower electronic states, 3 runs (86 to 90 atoms): 34 to 530 s each on 16 vCPUs (AMD EPYC, Intel Xeon).", "a search for a fragment's poses with the learned potential PET-MAD (70 atoms): 281 s on 16 vCPUs (AMD EPYC).", "a search for a fragment's poses among spectators with the learned potential PET-MAD (90 atoms): 557 s on 16 vCPUs (AMD EPYC).", "r²SCAN+rVV10 single point on a slab in our DFT code, with a search for lower electronic states, 2 runs (86 to 90 atoms): 180 to 206 s each on 16 vCPUs (AMD EPYC).", "optB88-vdW single point on a slab in our DFT code, with a search for lower electronic states, 2 runs (86 to 90 atoms): 70 to 91 s each on 16 vCPUs (AMD EPYC).", "RPBE single point on a slab in our DFT code, with a search for lower electronic states, 2 runs (86 to 90 atoms): 72 to 101 s each on 16 vCPUs (AMD EPYC, Intel Xeon).", "rev-vdW-DF2 force constants of an adsorbate by finite differences in our DFT code (90 atoms): 1,460 s on 16 vCPUs (Intel Xeon)."]}